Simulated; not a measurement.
{"material": "amorphous SiTiO₄ on InGaP₂", "family": "amorphous insulators on silicon, germanium and other cubic channels", "design": {"channel": "InGaP2", "host": "Si", "guest": "Ti", "share": 0.5, "nitrogen": 0}, "what": "one cell of amorphous SiTiO₄", "formula": "Ti18O72Si18", "method": "Quenched from the melt with the learned potential PET-MAD, which also gave the vibrations, and relaxed with its cell in r²SCAN (our DFT code). The gap with vibrations is from one snapshot, so its difference from the gap at rest is noisy. A gap is at Γ. It passes over one filled level for every 20 anions, and up to as many empty ones that are spread over fewer than ten atoms. The optical permittivity is from r²SCAN in VASP.", "check_against_measurements": {"summary": "This method failed its check, against internal photoemission from one group on 12 channels and photoemission from seven groups on silicon. Between channels, a change in the insulator's conduction edge over the channel's valence edge was 0.68 eV off (root mean square), where 0.5 was allowed and predicting no change gives 0.70. A change of insulator was 0.69 eV off for electrons, against 0.64, and 0.87 for holes, against 0.92. Without silica, both were about twice as far off as predicting no change. Against internal photoemission, the conduction edges of insulators other than silica lay 0.5 eV too low on silicon, on average, and 0.5 eV too high on germanium. Barriers for holes were 0.7 eV too high on average, and Al₂O₃'s and HfO₂'s on silicon 0.9 to 2.3 eV too high. Nine of the alloy channels weren't compared, SiGe among them. The channel's gap, which the barrier for electrons subtracts, is unchecked, as are the density, the permittivity and the bonds.", "properties": {}}, "caveats": ["By our own rule, a cell is partly crystallised if its cations' strongest Bragg peak is over half a perfect crystal's. Glassy ones have 0.15 to 0.4 of it, and some lie between.", "The hybrid's gaps of these glasses can miss those of real films by about 2 eV either way. Silica's is 9.9 eV against a measured 8.9 (Afanas'ev and Stesmans, 2000)."], "quench_ps": 13.8, "partly_crystallised": false, "density_g_cm3": 2.479, "optical_permittivity_zz": 2.918, "gap_ev": {"r2scan": 3.871, "hse06": 5.106, "dielectric_dependent_pbe0": 6.811, "dielectric_dependent_pbe0_with_vibrations": 6.467}, "cations": {"Si": {"anions_around": 4.0, "median_bond_angstrom": 1.625}, "Ti": {"anions_around": 4.667, "median_bond_angstrom": 1.842}}, "largest_force_left_ev_angstrom": 0.03, "structure_from_learned_potential": {"lattice_angstrom": [[11.846, 0.0, 0.0], [0.0, 11.846, 0.0], [0.0, 0.0, 11.846]], "sites_fractional": [["O", 0.8523, 0.8368, 0.8621], ["O", 0.6842, 0.402, 0.9869], ["O", 0.6611, 0.2212, 0.7357], ["O", 0.9799, 0.0288, 0.8512], ["O", 0.5597, 0.8378, 0.413], ["O", 0.5243, 0.6283, 0.3909], ["Ti", 0.5791, 0.9776, 0.4621], ["Ti", 0.9048, 0.7079, 0.9475], ["Ti", 0.7349, 0.0611, 0.6432], ["O", 0.2789, 0.5632, 0.9999], ["Ti", 0.6469, 0.9022, 0.8908], ["O", 0.4553, 0.0888, 0.1216], ["O", 0.0515, 0.839, 0.2282], ["Ti", 0.8778, 0.227, 0.518], ["Ti", 0.1132, 0.2782, 0.1448], ["O", 0.6205, 0.2406, 0.136], ["Si", 0.42, 0.0106, 0.017], ["O", 0.3709, 0.1582, 0.3368], ["O", 0.8514, 0.7738, 0.088], ["O", 0.5941, 0.0162, 0.6225], ["Si", 0.2604, 0.4926, 0.446], ["Si", 0.3378, 0.8364, 0.164], ["Si", 0.8496, 0.9843, 0.3975], ["O", 0.0532, 0.3975, 0.2216], ["O", 0.2965, 0.3485, 0.8913], ["O", 0.1438, 0.1558, 0.2309], ["Si", 0.2323, 0.7327, 0.507], ["O", 0.2291, 0.8006, 0.8515], ["O", 0.4768, 0.3968, 0.0557], ["O", 0.0468, 0.74, 0.0136], ["Si", 0.0936, 0.5167, 0.2765], ["O", 0.0417, 0.2225, 0.0219], ["O", 0.8259, 0.2139, 0.8972], ["O", 0.4718, 0.2264, 0.5368], ["Ti", 0.5284, 0.168, 0.2404], ["O", 0.9799, 0.6221, 0.8348], ["Si", 0.0966, 0.7415, 0.1395], ["O", 0.8859, 0.0305, 0.0637], ["O", 0.4134, 0.1367, 0.7548], ["Si", 0.4643, 0.7496, 0.3726], ["O", 0.2483, 0.339, 0.1179], ["O", 0.1406, 0.9822, 0.387], ["O", 0.8585, 0.2077, 0.6785], ["Ti", 0.1821, 0.2701, 0.5875], ["Ti", 0.8079, 0.9114, 0.1241], ["Si", 0.1987, 0.3469, 0.7986], ["Si", 0.9295, 0.921, 0.7808], ["O", 0.3072, 0.0622, 0.9549], ["O", 0.221, 0.7941, 0.626], ["O", 0.0137, 0.5116, 0.6406], ["Ti", 0.278, 0.0991, 0.8094], ["O", 0.1735, 0.3876, 0.4742], ["Si", 0.727, 0.4897, 0.8903], ["Ti", 0.0084, 0.4359, 0.509], ["O", 0.8541, 0.9653, 0.6765], ["O", 0.0707, 0.6184, 0.1921], ["O", 0.6205, 0.5484, 0.8269], ["O", 0.0323, 0.2733, 0.5667], ["O", 0.9455, 0.8888, 0.4214], ["O", 0.5613, 0.2919, 0.3387], ["O", 0.2246, 0.5981, 0.5247], ["O", 0.0391, 0.8524, 0.7359], ["Ti", 0.5159, 0.5443, 0.5177], ["Si", 0.547, 0.6529, 0.7785], ["O", 0.5131, 0.9983, 0.9124], ["O", 0.173, 0.2129, 0.7648], ["O", 0.2286, 0.5174, 0.3141], ["O", 0.2908, 0.9513, 0.2223], ["O", 0.4022, 0.8789, 0.0517], ["O", 0.0824, 0.4123, 0.8281], ["O", 0.55, 0.2292, 0.9282], ["Si", 0.3877, 0.1397, 0.4756], ["Ti", 0.5565, 0.1318, 0.8147], ["O", 0.2582, 0.1567, 0.5195], ["O", 0.6778, 0.9073, 0.0373], ["O", 0.5898, 0.0655, 0.3312], ["O", 0.4261, 0.7699, 0.2436], ["O", 0.189, 0.5878, 0.771], ["O", 0.7453, 0.9767, 0.4878], ["O", 0.8019, 0.9569, 0.2726], ["Ti", 0.2767, 0.6559, 0.8739], ["O", 0.0211, 0.5327, 0.3923], ["O", 0.8728, 0.3702, 0.4692], ["Si", 0.1752, 0.8552, 0.7383], ["O", 0.6928, 0.025, 0.8094], ["Ti", 0.5999, 0.2905, 0.4806], ["O", 0.4252, 0.0103, 0.4847], ["O", 0.72, 0.194, 0.5178], ["O", 0.354, 0.7604, 0.4523], ["O", 0.4207, 0.6469, 0.8309], ["O", 0.8009, 0.5881, 0.9478], ["Ti", 0.331, 0.4217, 0.0219], ["Si", 0.0664, 0.8687, 0.3625], ["Ti", 0.9357, 0.1266, 0.9598], ["Si", 0.0596, 0.5377, 0.7685], ["O", 0.7872, 0.4061, 0.7944], ["Si", 0.5864, 0.3176, 0.0295], ["O", 0.6196, 0.4362, 0.5277], ["O", 0.1322, 0.7649, 0.4206], ["O", 0.9061, 0.1094, 0.4209], ["O", 0.2329, 0.758, 0.131], ["O", 0.247, 0.3804, 0.6745], ["O", 0.2226, 0.9837, 0.733], ["Si", 0.7856, 0.2697, 0.7793], ["O", 0.602, 0.7739, 0.8166], ["Ti", 0.2372, 0.0647, 0.304], ["O", 0.3884, 0.4631, 0.478], ["O", 0.5307, 0.6336, 0.6426]]}, "structure_after_r2scan": {"lattice_angstrom": [[12.111, 0.019, -0.316], [0.019, 11.791, -0.303], [-0.316, -0.303, 11.83]], "sites_fractional": [["O", 0.8693, 0.8247, 0.8519], ["O", 0.68, 0.4104, 0.9971], ["O", 0.6758, 0.2007, 0.7392], ["O", 0.9872, 0.0198, 0.862], ["O", 0.558, 0.8326, 0.4124], ["O", 0.5011, 0.6246, 0.3923], ["Ti", 0.5837, 0.9774, 0.4496], ["Ti", 0.9042, 0.7033, 0.9418], ["Ti", 0.7333, 0.0561, 0.6436], ["O", 0.2732, 0.5584, 0.001], ["Ti", 0.6221, 0.8989, 0.8958], ["O", 0.4546, 0.0963, 0.1195], ["O", 0.0522, 0.8437, 0.2297], ["Ti", 0.8803, 0.228, 0.5287], ["Ti", 0.1275, 0.2768, 0.1472], ["O", 0.6156, 0.2515, 0.141], ["Si", 0.4099, 0.0152, 0.016], ["O", 0.3879, 0.1725, 0.3305], ["O", 0.8563, 0.7785, 0.0821], ["O", 0.598, 0.0099, 0.6128], ["Si", 0.2594, 0.4889, 0.4404], ["Si", 0.3307, 0.8467, 0.1669], ["Si", 0.8506, 0.9817, 0.4002], ["O", 0.0545, 0.3997, 0.2029], ["O", 0.2921, 0.3346, 0.888], ["O", 0.1532, 0.1701, 0.2522], ["Si", 0.2368, 0.7368, 0.5066], ["O", 0.2273, 0.8044, 0.8577], ["O", 0.4746, 0.4007, 0.0494], ["O", 0.0455, 0.7356, 0.0117], ["Si", 0.0911, 0.5185, 0.27], ["O", 0.056, 0.2091, 0.0257], ["O", 0.8345, 0.2107, 0.9045], ["O", 0.487, 0.2355, 0.5437], ["Ti", 0.531, 0.1731, 0.2418], ["O", 0.972, 0.6061, 0.8333], ["Si", 0.0953, 0.7442, 0.14], ["O", 0.8849, 0.032, 0.0688], ["O", 0.4178, 0.1314, 0.7507], ["Si", 0.4542, 0.7512, 0.3737], ["O", 0.2583, 0.3362, 0.1182], ["O", 0.1411, 0.9884, 0.3922], ["O", 0.8735, 0.224, 0.6882], ["Ti", 0.187, 0.27, 0.5726], ["Ti", 0.8081, 0.9132, 0.1215], ["Si", 0.1987, 0.3424, 0.7881], ["Si", 0.9369, 0.9142, 0.7806], ["O", 0.3028, 0.0731, 0.9518], ["O", 0.2286, 0.7906, 0.632], ["O", 0.0177, 0.511, 0.6316], ["Ti", 0.2838, 0.106, 0.8041], ["O", 0.1712, 0.3883, 0.4665], ["Si", 0.7155, 0.4898, 0.8959], ["Ti", 0.0086, 0.4327, 0.498], ["O", 0.8536, 0.9689, 0.6863], ["O", 0.0713, 0.6237, 0.1929], ["O", 0.6049, 0.5382, 0.8294], ["O", 0.0395, 0.2718, 0.5545], ["O", 0.9502, 0.8912, 0.4227], ["O", 0.5764, 0.2941, 0.3493], ["O", 0.2371, 0.6012, 0.5187], ["O", 0.0443, 0.8529, 0.7266], ["Ti", 0.5035, 0.5396, 0.5163], ["Si", 0.5291, 0.6415, 0.7847], ["O", 0.4994, 0.9978, 0.9139], ["O", 0.1769, 0.2091, 0.7405], ["O", 0.2237, 0.514, 0.3098], ["O", 0.29, 0.963, 0.2312], ["O", 0.3884, 0.8867, 0.0544], ["O", 0.0853, 0.4069, 0.8169], ["O", 0.559, 0.2314, 0.9254], ["Si", 0.4056, 0.1535, 0.4672], ["Ti", 0.5593, 0.1259, 0.8147], ["O", 0.2727, 0.1631, 0.4956], ["O", 0.6743, 0.9068, 0.0378], ["O", 0.5937, 0.063, 0.3225], ["O", 0.4176, 0.7755, 0.2437], ["O", 0.1808, 0.5905, 0.7749], ["O", 0.7484, 0.9737, 0.4853], ["O", 0.8017, 0.9531, 0.2727], ["Ti", 0.2705, 0.6574, 0.8826], ["O", 0.0195, 0.5275, 0.383], ["O", 0.8712, 0.3671, 0.4722], ["Si", 0.178, 0.8548, 0.7406], ["O", 0.6771, 0.0087, 0.8139], ["Ti", 0.6134, 0.2966, 0.492], ["O", 0.4357, 0.021, 0.4703], ["O", 0.7259, 0.1922, 0.5291], ["O", 0.35, 0.7748, 0.4522], ["O", 0.4096, 0.6391, 0.8408], ["O", 0.7915, 0.5939, 0.9439], ["Ti", 0.3288, 0.4184, 0.0206], ["Si", 0.068, 0.8735, 0.3662], ["Ti", 0.9406, 0.1201, 0.9684], ["Si", 0.0577, 0.5328, 0.7653], ["O", 0.775, 0.401, 0.8051], ["Si", 0.586, 0.3245, 0.0331], ["O", 0.6186, 0.4468, 0.5366], ["O", 0.1329, 0.7693, 0.4236], ["O", 0.9032, 0.1083, 0.4279], ["O", 0.2275, 0.7655, 0.1308], ["O", 0.2472, 0.3817, 0.6702], ["O", 0.2249, 0.9835, 0.7356], ["Si", 0.7926, 0.2657, 0.7878], ["O", 0.5862, 0.7636, 0.8217], ["Ti", 0.2397, 0.0738, 0.3242], ["O", 0.3833, 0.448, 0.4713], ["O", 0.5038, 0.6253, 0.648]]}, "run_times": ["r²SCAN and HSE06 on the channel's crystal in our DFT code (8 atoms): 85 s on 16 vCPUs (Intel Xeon).", "melt, quench and vibrations of the glass with PET-MAD, 6 runs (108 atoms): 1,523 to 1,794 s each on 4 vCPUs (AMD EPYC).", "r²SCAN relaxation of the glass in our DFT code, 6 runs (108 atoms): 120 to 545 s each on 16 vCPUs (AMD EPYC, Intel Xeon).", "levels of the glass in our DFT code, once with HSE06 and twice with dielectric-dependent PBE0, 6 runs (108 atoms): 301 to 599 s each on 16 vCPUs (AMD EPYC, Intel Xeon).", "melt and quench of the insulator on the channel with PET-MAD, 10 runs (238 atoms): 766 to 1,601 s each on 16 vCPUs (AMD EPYC, Intel Xeon).", "r²SCAN relaxation of the stack in our DFT code, 10 runs (238 atoms): 201 to 669 s each on 16 vCPUs (AMD EPYC, Intel Xeon)."]}